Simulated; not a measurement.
{"formula": "Ca(ClO2)2", "space_group": "Ccce", "property": "Bader charges", "method": {"name": "r²SCAN+rVV10, with Bader's analysis of the density", "program": "our DFT code", "known_error": "In our tests on over 100 crystals, our DFT code's and VASP's mean charges of an element differed by 0.01 e in the median, and by about 0.3 e at most, in perchlorates, where our DFT code's match a calculation with all the electrons."}, "notes": ["A Bader charge is not an oxidation state: in a salt it's usually smaller, and in an alloy it also counts how the atoms share the space.", "Our own script averages the atoms' charges, and gives any maximum of the density on a bond between two like atoms of a non-metal or metalloid to those atoms.", "The remaining notes are on the crystal's structure and ground state.", "The gap in r²SCAN+rVV10 is typically 20 to 30% too narrow, by our tests."], "structure": {"origin_choice": 2, "cell": {"a": 5.709, "b": 12.113, "c": 5.67}, "sites": [["Ca", "4a", 0, 0.25, 0.25], ["Cl", "8f", 0, 0.5758, 0.25], ["O", "16i", 0.1619, 0.1498, 0.5909]], "relaxed_in": "r²SCAN+rVV10", "starting_structure": "a measured one from the Crystallography Open Database"}, "values": {"mean_charges_e": {"Ca": 1.65, "Cl": 1.02, "O": -0.92}, "mean_basin_volumes_Å3": {"Ca": 11.8, "Cl": 16.4, "O": 13.4}}, "ground_state": {"method": "r²SCAN+rVV10", "program": "our DFT code", "energy_above_hull_meV_per_atom": 232, "magnetic_order": "none"}, "notes_on_the_results": {"notes": ["The remaining notes are on the crystal's structure and ground state.", "Its volume ends 6% smaller than in the measured structure from which it began. The calculation leaves out thermal and zero-point expansion."]}, "run_times": {"this_property": ["Our DFT code, r²SCAN+rVV10 single point with Bader charges (14 atoms, 200 k-points): 18 s on 4 vCPUs (AMD EPYC)."]}}